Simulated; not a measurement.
{"formula": "AcGaS3", "space_group": "C2/m", "property": "relaxed structure and formation energy", "method": {"name": "r²SCAN+rVV10", "program": "dft", "known_error": "On compounds with a large volume per atom in our tests, it missed measured formation enthalpies by 0.06 eV per atom and volumes by 1.7% on average."}, "notes": ["A learned potential took the relaxation's first steps, and DFT finished it. No distortion of lower symmetry was looked for, except any that an order of spins or orbitals brings, so the crystal may be unstable against one.", "The values with spin–orbit coupling rest on a further run, with no atom moved. All the others leave it out.", "The hull is built from a list of measured and predicted phases of these elements, in the same method. Most of those were relaxed by a learned potential and then loosely by DFT, which in a few left the potential's cell as it was.", "A label such as S1 counts that element's sites, in the structure's order.", "Our list of phases has no other structure of this formula, so none was compared.", "Actinium has no stable isotope, so this crystal is radioactive.", "The gap in r²SCAN+rVV10 is typically 20 to 30% too narrow, by our tests."], "values": {"formation_energy_eV_per_atom": -1.693, "energy_above_hull_meV_per_atom": 2, "cohesive_energy_eV_per_atom": 4.91, "band_gap_eV": 2.22, "gap_is_direct": false, "least_direct_gap_eV": 2.3, "density_g_per_cm3": 5.34, "volume_Å3_per_atom": 24.41, "magnetic_order": "none", "formation_energy_with_spin_orbit_eV_per_atom": -1.689, "band_gap_with_spin_orbit_eV": 2.21, "least_direct_gap_with_spin_orbit_eV": 2.21, "dimensions_of_bonding": 3, "is_polar": false, "nearest_neighbours_Å": {"Ga–S": 2.23, "Ac–S": 3.06}, "neighbours": {"Ga": "4 S (2 at 2.23 and 2 at 2.31 Å) [GaS₄, with angles of 92, 101, 119 and 121°]", "Ac": "8 S at 3.06 to 3.20 Å", "S1": "2 Ga at 2.31 Å (88° apart) and 2 Ac at 3.06 and 3.11 Å", "S2": "1 Ga at 2.23 Å and 3 Ac (1 at 3.07, 1 at 3.08 and 1 at 3.20 Å)"}, "shortest_distances_of_other_pairs_Å": {"Ga–Ga": 3.21, "Ga–Ac": 3.86}, "lowest_mixture_of_other_formulas": [{"formula": "Ac3GaS6", "space_group": "Cmc2_1", "share_of_atoms": 0.667, "formation_energy_eV_per_atom": -2.134, "structure_is_by_analogy": true}, {"formula": "Ga2S3", "space_group": "Cc", "share_of_atoms": 0.333, "formation_energy_eV_per_atom": -0.816, "structure_is_from": "the Materials Project"}], "energy_above_that_mixture_meV_per_atom": 2}, "structure": {"cell": {"a": 12.078, "b": 9.001, "c": 4.492, "beta": 90.76}, "sites": [["Ga", "4g", 0, 0.1782, 0], ["Ac", "4i", 0.2767, 0, 0.2516], ["S", "4i", 0.1018, 0, 0.7535], ["S", "8j", 0.1338, 0.2999, 0.2464]], "relaxed_in": "r²SCAN+rVV10", "before_relaxation": {"source": "a calculated one from the Alexandria database", "space_group": "C2/m", "cell": {"a": 12.331, "b": 9.014, "c": 4.517, "beta": 91.33}, "sites": [["Ga", "4g", 0, 0.1804, 0], ["Ac", "4i", 0.2725, 0, 0.2533], ["S", "4i", 0.1005, 0, 0.7544], ["S", "8j", 0.1363, 0.301, 0.2418]]}}, "notes_on_the_results": {"notes": ["Through its 4 S, Ga shares edges with 1 Ga and 2 Ac, and corners with 6 Ac. Through its 8 S, Ac shares faces with 2 Ac, edges with 2 Ga and 4 Ac, and corners with 6 Ga.", "The formation energy is relative to α-Ga, fcc Ac and orthorhombic S₈.", "No moments survive from a start with parallel spins.", "The band gap is indirect, from the zone-boundary point k = (1, 0, 0) to Γ. The least direct gap lies at Γ. Here k is in the reciprocal axes of the conventional cell."]}, "run_times": {"relaxation_and_ground_state": ["The learned potential PET-MAD, first guess at the structure, which DFT may not use (10 atoms): 11 s on 4 vCPUs (Intel Xeon).", "r²SCAN+rVV10 single point, 3 runs (10 atoms): from 20 s (30 k-points) to 87 s (40 k-points, spin-polarised) on 4 vCPUs (Intel Xeon), summing to 2.5 min.", "r²SCAN+rVV10 relaxation (10 atoms, 40 k-points, 9 steps): 48 s on 16 vCPUs (Intel Xeon).", "r²SCAN+rVV10 single point with band energies (10 atoms, 40 k-points, bands at 101 k-points): 17 s on 16 vCPUs (Intel Xeon).", "r²SCAN+rVV10 single point with band energies (10 atoms, 40 k-points, bands at 10 k-points): 22 s on 4 vCPUs (Intel Xeon).", "r²SCAN+rVV10+SOC single point with band energies (10 atoms, 30 k-points, bands at 10 k-points): 44 s on 16 vCPUs (Intel Xeon).", "Together these used 41 vCPU-minutes."]}}